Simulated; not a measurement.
{"formula": "LiCu2BP2O8(OH)2", "space_group": "P2_12_12_1", "property": "electric field gradients and quadrupole couplings", "method": {"name": "r²SCAN+U (U = 3 eV on Cu)", "program": "dft", "known_error": "In our tests on 74 crystals, none a known magnet or with a U, 83 quadrupole couplings lay typically 10% from the measured ones, but small ones can be far off, and in four salts with nearly degenerate d orbitals Fe's Mössbauer splittings were mostly 1.6 to 3 times too large."}, "notes": ["The gradients are for atoms at rest. Vzz is the tensor's principal value of largest size. A coupling is the size of eQVzz/h, for the isotope's tabulated quadrupole moment Q (Stone, IAEA, INDC(NDS)-0833, 2021). A site's number counts its element's sites in the structure's order.", "The gradients are those of the magnetic state, whose order, uneven filling of the orbitals or slight distortion can give a site a gradient or an asymmetry that the structure's symmetry forbids. Where it makes a site's atoms differ, the largest is given. An NQR line leaves out the hyperfine field of that order, which would split it.", "Our tests had no ²H. Where water or a CH₃, NH₃ or NH₄ group turns, a measured coupling is an average, and can be far smaller.", "The remaining notes are on the crystal's structure and ground state.", "In our tests on ten oxides and oxychlorides of divalent Cu, the gap in r²SCAN with a U missed measured ones by 0.4 eV on average, and was from 1.0 too narrow to 0.4 too wide.", "r²SCAN+U can choose the wrong magnetic order, or give one to a crystal that really has none."], "caution": "Some of these results are doubtful; see the notes after them.", "structure": {"cell": {"a": 5.313, "b": 7.931, "c": 17.456}, "sites": [["Li", "4a", 0.2396, 0.1317, 0.4524], ["Cu", "4a", 0.0368, 0.8253, 0.1566], ["Cu", "4a", 0.0555, 0.1605, 0.0189], ["H", "4a", 0.0503, 0.1361, 0.1788], ["H", "4a", 0.1106, 0.1626, 0.7595], ["B", "4a", 0.2188, 0.4145, 0.7653], ["P", "4a", 0.0621, 0.4934, 0.9078], ["P", "4a", 0.2444, 0.5388, 0.6195], ["O", "4a", 0.0116, 0.5183, 0.5682], ["O", "4a", 0.0234, 0.4319, 0.8237], ["O", "4a", 0.0275, 0.5418, 0.2933], ["O", "4a", 0.0677, 0.6055, 0.1073], ["O", "4a", 0.1302, 0.2896, 0.1087], ["O", "4a", 0.1497, 0.5353, 0.7046], ["O", "4a", 0.1867, 0.3502, 0.953], ["O", "4a", 0.1972, 0.0362, 0.5591], ["O", "4a", 0.2258, 0.2428, 0.7357], ["O", "4a", 0.2346, 0.6486, 0.9078]], "relaxed_in": "r²SCAN+U (U = 3 eV on Cu)", "starting_structure": "a measured one from the Crystallography Open Database"}, "values": {"sites": {"Li": {"Vzz_1e21_V_per_m2": 0.074, "asymmetry": 0.18, "isotope": "7Li", "quadrupole_coupling_size_MHz": 0.071, "highest_NQR_line_MHz": 0.036}, "Cu1": {"Vzz_1e21_V_per_m2": -15.4, "asymmetry": 0.2, "Vzz_axis": "at 82° to its shortest bond (to O)", "isotope": "63Cu", "quadrupole_coupling_size_MHz": 81.7, "highest_NQR_line_MHz": 41.1}, "Cu2": {"Vzz_1e21_V_per_m2": 21.8, "asymmetry": 0.15, "Vzz_axis": "towards a neighbouring O", "isotope": "63Cu", "quadrupole_coupling_size_MHz": 116, "highest_NQR_line_MHz": 58.3}, "H1": {"Vzz_1e21_V_per_m2": 3.27, "asymmetry": 0.11, "isotope": "2H", "quadrupole_coupling_size_MHz": 0.226, "highest_NQR_line_MHz": 0.175}, "H2": {"Vzz_1e21_V_per_m2": 3.58, "asymmetry": 0.12, "isotope": "2H", "quadrupole_coupling_size_MHz": 0.247, "highest_NQR_line_MHz": 0.193}, "B": {"Vzz_1e21_V_per_m2": -0.21, "asymmetry": 0.5, "isotope": "11B", "quadrupole_coupling_size_MHz": 0.205, "highest_NQR_line_MHz": 0.107}, "P1": {"Vzz_1e21_V_per_m2": 1.84, "asymmetry": 0.6}, "P2": {"Vzz_1e21_V_per_m2": 2.52, "asymmetry": 0.27}, "O1": {"Vzz_1e21_V_per_m2": 9.82, "asymmetry": 0.62, "isotope": "17O", "quadrupole_coupling_size_MHz": 6.08, "highest_NQR_line_MHz": 1.71}, "O2": {"Vzz_1e21_V_per_m2": 11.9, "asymmetry": 0.44, "isotope": "17O", "quadrupole_coupling_size_MHz": 7.37, "highest_NQR_line_MHz": 2.14}, "O3": {"Vzz_1e21_V_per_m2": -11.7, "asymmetry": 0.68, "isotope": "17O", "quadrupole_coupling_size_MHz": 7.26, "highest_NQR_line_MHz": 2.03}, "O4": {"Vzz_1e21_V_per_m2": 9.71, "asymmetry": 0.51, "isotope": "17O", "quadrupole_coupling_size_MHz": 6.01, "highest_NQR_line_MHz": 1.72}, "O5": {"Vzz_1e21_V_per_m2": 9.9, "asymmetry": 0.55, "isotope": "17O", "quadrupole_coupling_size_MHz": 6.13, "highest_NQR_line_MHz": 1.75}, "O6": {"Vzz_1e21_V_per_m2": 11.4, "asymmetry": 0.59, "isotope": "17O", "quadrupole_coupling_size_MHz": 7.05, "highest_NQR_line_MHz": 2.0}, "O7": {"Vzz_1e21_V_per_m2": 9.58, "asymmetry": 0.84, "isotope": "17O", "quadrupole_coupling_size_MHz": 5.93, "highest_NQR_line_MHz": 1.61}, "O8": {"Vzz_1e21_V_per_m2": 8.45, "asymmetry": 0.24, "isotope": "17O", "quadrupole_coupling_size_MHz": 5.23, "highest_NQR_line_MHz": 1.55}, "O9": {"Vzz_1e21_V_per_m2": -13.5, "asymmetry": 0.61, "isotope": "17O", "quadrupole_coupling_size_MHz": 8.36, "highest_NQR_line_MHz": 2.36}, "O10": {"Vzz_1e21_V_per_m2": 9.24, "asymmetry": 0.53, "isotope": "17O", "quadrupole_coupling_size_MHz": 5.72, "highest_NQR_line_MHz": 1.63}}}, "ground_state": {"method": "r²SCAN+U", "program": "dft", "energy_above_hull_meV_per_atom": 0, "magnetic_order": "antiferromagnetic", "kind_of_order_is_decided_in_this_method": false}, "notes_on_the_results": {"notes": ["By Löwdin's projections, Cu1's d orbitals hold 9.23 electrons, and dxy + dx²−y² − (dxz + dyz)/2 − dz² is −0.70, with z along the axis of Vzz; Cu2's d orbitals hold 9.23 electrons, and dxy + dx²−y² − (dxz + dyz)/2 − dz² is +0.72, with z along the axis of Vzz. These counts move charge from anions to cations, so they compare only between sites with like neighbours, and to about 0.03 electron. A positive imbalance makes Vzz more positive, but uneven p orbitals, which aren't counted, often outweigh it.", "Where the asymmetry is near 1, Vzz's sign and axis say little.", "The remaining notes are on the crystal's structure and ground state.", "The magnetic order is undecided, since the lowest states are too close to rank with confidence.", "The gap depends on the order: in r²SCAN+U and on the same k-points, another state, with a net moment of 0.5 μB per formula unit, has a gap that is 0.09 eV narrower.", "The electrons with a U may settle in several states, and this is the lowest that a search found in this cell."]}, "run_times": {"this_property": ["r²SCAN+U single point with electric field gradients (72 atoms, 64 k-points, spin-polarised): 5.0 min on 16 vCPUs (AMD EPYC).", "r²SCAN+U single point (72 atoms, 64 k-points, spin-polarised): 6.0 min on 16 vCPUs (AMD EPYC).", "Together these used 2.9 vCPU-hours."]}}